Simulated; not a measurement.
{"title": "SiH₂CH₃* → SiH₂* + CH₃*, at two neighbouring rebonded atoms at a step's foot (Si–SiH₂CH₃ and Si–H) on Si(001)-2×1 with rebonded SB steps", "sort": "decomposition of an adsorbed fragment", "process": "epitaxy on Si from the vapour, or its doping, pretreatment or contamination", "equation": "SiH₂CH₃* → SiH₂* + CH₃*", "surface": "Si(001)-2×1 with rebonded SB steps: a strip of the top layer, three dimers long, that repeats every eight surface spacings. The steps cross its dimer rows, and the lower terrace's first atoms are bonded to their edges. It is clean but for the reacting site. The site is two neighbouring rebonded atoms at a step's foot (Si and Si), of which the first bears SiH₂CH₃ and the second H. In the equation, * marks a group on the surface.", "series": [{"series": "decomposition of an adsorbed fragment, as the face changes (reaction: SiH₂CH₃* → SiH₂* + CH₃*; crystal: Si; cover of the other sites: none; other atom's group: H)", "what_changes": "the face", "here": "(001)-2×1 with rebonded SB steps, at two neighbouring rebonded atoms at a step's foot (Si–SiH₂CH₃ and Si–H)"}, {"series": "decomposition of an adsorbed fragment, as the reaction changes (crystal: Si; face: (001)-2×1 with rebonded SB steps; cover of the other sites: none; site: two neighbouring rebonded atoms at a step's foot; other atom's group: H)", "what_changes": "the reaction", "here": "SiH₂CH₃* → SiH₂* + CH₃*, at two neighbouring rebonded atoms at a step's foot (Si–SiH₂CH₃ and Si–H)"}], "method": {"slab": "The slab has 7 atomic layers, and was built at the bulk's r²SCAN+rVV10 lattice constants. Its lowest two layers are held, as is the underside's ending of H. The top's reconstruction and cover were chosen, and weren't tested against others. For this record DFT relaxed all but the 128 held atoms of the slab's 276 (Si₂₀₅CH₇₀), in a periodic cell of 15.37 by 30.75 Å at 90° (4.73 nm²) that is 25 Å high.", "dft": "Plane-wave PAW DFT in our DFT code, with a cutoff of 510 eV (around which the plane waves fade out), the single k-point (0.25, 0.25), Gaussian smearing of 0.02 eV and a dipole correction. Structures were converged on r²SCAN+rVV10's own forces, to 0.03 eV/Å unless a doubt says otherwise, by our optimiser, in which a learned potential only chooses the next point. Each energy is then a single point with a search for lower electronic states, magnetic ones included. The values in HSE06-D3(BJ), rev-vdW-DF2 and RPBE are such single points on r²SCAN+rVV10's structures, and not those methods' own minima or saddles. RPBE has no dispersion term, so can put a state that dispersion binds, as it does a large adsorbed molecule, far too high.", "search": "Paths were searched with the potential PET-MAD (PET-MAD-S 1.6, learned from r²SCAN without spin), with D3(BJ) added. From 3 choices of reacting atoms it relaxed 97 poses with the bonds half made, tried to climb from 7 of them to saddles, and drove the bonds from 10 other starts, and found 10 paths, repeats included. The choices were of these sorts: the group's CH₃ moves to a surface Si atom that is two bonds from its site, and its Si atom bonds to a surface Si atom that is bonded to its site; the group's CH₃ moves to a surface Si atom that is three or more bonds from its site, and its Si atom bonds to a surface Si atom that is bonded to its site; the group's CH₃ moves to a surface Si atom that is three or more bonds from its site, and its Si atom bonds to a surface Si atom that is two bonds from its site. 4 of the lowest paths were then tried in DFT. The record gives one that runs downhill from the gas if there is one, and otherwise the lowest, preferring those without side reactions. Each saddle has a negative curvature in DFT, and was followed down on both sides. A lower path, or another reaction altogether, may exist.", "zero_point_terms": "They are harmonic, from the vibrations of 17 atoms at and around the reacting bonds, with all the others held. Each is for r²SCAN+rVV10's own states, and needn't suit a method whose value is between others."}, "known_errors": ["This sort of step missed our check against measurements. Against a barrier that we estimated from the measured lifetime of SiH₃ on Si(001) and an assumed prefactor, with zero-point terms added and the lowest of our mechanisms, r²SCAN+rVV10 was 0.34 eV too low (36% of its size). On the same structures the error was 0.34 eV (37%) in HSE06-D3(BJ), 0.53 eV (56%) in rev-vdW-DF2, 0.40 eV (43%) in RPBE.", "In 94 random steps of this kind, a second search with two to four times the tries found a path more than 0.1 eV lower, or one with no barrier, in 6, where barriers averaged 1.0 eV. Six slower ones hadn't ended, and neither search can find a mechanism that wasn't among its routes.", "On our structures, mostly of non-metals, VASP's single points repeated 133 of r²SCAN+rVV10's barriers to 0.008 eV on average (1% of their mean size), and 159 reaction energies to 0.012 eV (1%). A finer k-mesh moved such values by under 0.01 eV on average (under 1%), and by 0.17 eV at most.", "Energies are electronic ones, extrapolated to no smearing, with no zero-point, thermal or entropy terms and no spin–orbit coupling. They hold for this slab and coverage, and the slab's size wasn't varied for this case."], "doubts": ["Some of these results are doubtful; see the notes after them."], "reacting_bonds": {"site_and_mechanism": "the group's CH₃ moves to a surface Si atom that is two bonds from its site, and its Si atom bonds to a surface Si atom that is bonded to its site", "bonds_to_form": ["C271–Si22", "Si270–Si27"], "bonds_to_break": ["Si270–C271"], "bonds_free_to_break_or_stay": ["Si23–Si27"]}, "outcome": "Two saddles were found on the path.", "values": [{"quantity": "barrier", "definition": "The energy of saddle 1 less that of the surface before the step. It's the path's largest rise from a minimum to a later saddle.", "eV": {"r²SCAN+rVV10": 1.33, "HSE06-D3(BJ)": 1.3, "rev-vdW-DF2": 1.05, "RPBE": 1.19}, "agreement": "The slab's 3 methods with dispersion span 0.28 eV, or 21% of r²SCAN+rVV10's value.", "zero_point_term_to_add_eV": {"r²SCAN+rVV10": -0.04}}, {"quantity": "reverse barrier", "definition": "The energy of saddle 1 less that of the path's end. It's the largest such rise on the way back from the path's end.", "eV": {"r²SCAN+rVV10": 2.06, "HSE06-D3(BJ)": 2.09, "rev-vdW-DF2": 1.74, "RPBE": 1.73}, "agreement": "The slab's 3 methods with dispersion span 0.35 eV, or 17% of r²SCAN+rVV10's value.", "zero_point_term_to_add_eV": {"r²SCAN+rVV10": -0.04}}, {"quantity": "reaction energy", "definition": "The energy of the path's end less that of the surface before the step. It's negative where the step releases energy. The product is the minimum in which this path ends, and may not be the lowest.", "eV": {"r²SCAN+rVV10": -0.73, "HSE06-D3(BJ)": -0.79, "rev-vdW-DF2": -0.69, "RPBE": -0.54}, "agreement": "The slab's 3 methods with dispersion agree on the sign, and span 0.10 eV, or 14% of r²SCAN+rVV10's value. RPBE, without dispersion, has the same sign as r²SCAN+rVV10.", "zero_point_term_to_add_eV": {"r²SCAN+rVV10": 0.01}}], "rate_constants": {"about": "log₁₀ of rates in s⁻¹ over one saddle at one site, by harmonic transition-state theory. Each takes its method's energies, and r²SCAN+rVV10's quantum vibrations of the atoms that the zero-point terms cover, with those under 50 cm⁻¹ raised to that. The spread is that of the methods with dispersion. It isn't the whole error, since tunnelling, other paths, anharmonic motion and the other atoms' entropy are left out. None is given where a barrier is too low for the theory, or from a molecule that the method binds by under 3kT. They haven't been checked against measurements, and aren't rates of growth or etching.", "tables": [{"of": "From the surface before the step over saddle 1.", "rates": [{"celsius": 400, "log10_per_second": {"r²SCAN+rVV10": 2.0, "HSE06-D3(BJ)": 2.2, "rev-vdW-DF2": 4.1, "RPBE": 3.0}, "spread_in_decades": 2.1}, {"celsius": 600, "log10_per_second": {"r²SCAN+rVV10": 4.2, "HSE06-D3(BJ)": 4.4, "rev-vdW-DF2": 5.8, "RPBE": 5.0}, "spread_in_decades": 1.6}, {"celsius": 800, "log10_per_second": {"r²SCAN+rVV10": 5.6, "HSE06-D3(BJ)": 5.8, "rev-vdW-DF2": 6.9, "RPBE": 6.3}, "spread_in_decades": 1.3}, {"celsius": 1000, "log10_per_second": {"r²SCAN+rVV10": 6.6, "HSE06-D3(BJ)": 6.7, "rev-vdW-DF2": 7.7, "RPBE": 7.1}, "spread_in_decades": 1.1}]}, {"of": "Backwards from the path's end over saddle 1.", "rates": [{"celsius": 400, "log10_per_second": {"r²SCAN+rVV10": -2.5, "HSE06-D3(BJ)": -2.7, "rev-vdW-DF2": -0.1, "RPBE": 0.0}, "spread_in_decades": 2.6}, {"celsius": 600, "log10_per_second": {"r²SCAN+rVV10": 1.0, "HSE06-D3(BJ)": 0.9, "rev-vdW-DF2": 2.9, "RPBE": 2.9}, "spread_in_decades": 2.0}, {"celsius": 800, "log10_per_second": {"r²SCAN+rVV10": 3.2, "HSE06-D3(BJ)": 3.1, "rev-vdW-DF2": 4.7, "RPBE": 4.8}, "spread_in_decades": 1.6}, {"celsius": 1000, "log10_per_second": {"r²SCAN+rVV10": 4.8, "HSE06-D3(BJ)": 4.6, "rev-vdW-DF2": 6.0, "RPBE": 6.0}, "spread_in_decades": 1.4}]}]}, "notes": ["A separate search over sites and conformers found no product of this equation alone that lies more than 0.05 eV below this path's.", "HSE06-D3(BJ)'s values are less sure, since the program warned of the surface before the step, saddle 1, saddle 2 and the path's end (dispersion reference change).", "rev-vdW-DF2's values are less sure, since the program warned of saddle 2 (unconfirmed state).", "In rev-vdW-DF2 the atoms' moments differ much from r²SCAN+rVV10's in the surface before the step, saddle 1 and saddle 2.", "RPBE's values are less sure, since the program warned of saddle 2 (unconfirmed state).", "In RPBE the atoms' moments differ much from r²SCAN+rVV10's in the surface before the step and saddle 1."], "states": {"about": "All of these are r²SCAN+rVV10's, unless a key names another method. An atom's number is its place in the cell, and a bonded neighbour is any atom within about 1.3 times the sum of the covalent radii, which at a saddle can be a mere contact. Energies count from the surface before the step, with any arriving gas far away. An imaginary wavenumber is from DFT's curvature along a direction that the optimiser's model gave, so its size is a lower limit. Stiff vibrations are the harmonic ones above 1300 cm⁻¹, of the atoms around the reacting bonds alone. Bader's charges are left out where their basins were doubtful, and on a slab with covalent bonds between like atoms, where their signs can mislead. Löwdin's are on another scale, and are too positive by the electrons that their orbitals miss, as their mean shows. Atoms' moments are Hirshfeld's. A slab's gap and edges are those of the whole thin slab at its k-points, surface states and underside included, so they aren't the material's own. Those points omit Γ, so they can overstate even the slab's gap, and serve only to compare states. The dipole is the whole cell's, and is positive where its positive end is on top.", "in_order": [{"state": "the surface before the step", "is": "a minimum", "energy_eV": 0.0, "lengths_Å": {"C271–Si22": 6.0, "Si270–Si27": 4.02, "Si270–C271": 1.87, "Si23–Si27": 2.5}, "stiff_vibrations_per_cm": [1446, 1448, 2180, 2186, 3022, 3106, 3111], "bonded_neighbours_Å": {"Si22": "Si53 2.37, Si54 2.38, Si26 2.48", "Si23": "Si270 2.34, Si55 2.39, Si54 2.39, Si27 2.50", "Si27": "Si59 2.34, Si58 2.35, Si3 2.43, Si23 2.50", "Si270": "H276 1.49, H275 1.49, C271 1.87, Si23 2.34", "C271": "H273 1.09, H272 1.09, H274 1.09, Si270 1.87"}, "loewdin_charges_e": {"Si22": 0.04, "Si23": 0.01, "Si27": 0.04, "Si270": 0.61, "C271": -0.74, "mean of all atoms": 0.04}, "moments_muB": {"cell": 0.0, "Si21": 0.56, "Si22": -0.55, "Si2": 0.35, "Si1": -0.34}, "gap_eV": {"r²SCAN+rVV10": 0.42, "HSE06-D3(BJ)": 0.7}, "band_edges_from_the_vacuum_eV": {"r²SCAN+rVV10": {"highest_filled": -4.98, "lowest_empty": -4.56}, "HSE06-D3(BJ)": {"highest_filled": -5.09, "lowest_empty": -4.38}}, "dipole_e_Å": -0.1}, {"state": "the path's start", "is": "a minimum", "energy_eV": -0.01, "lengths_Å": {"C271–Si22": 4.04, "Si270–Si27": 4.03, "Si270–C271": 1.87, "Si23–Si27": 2.5}}, {"state": "saddle 1", "is": "a saddle", "energy_eV": 1.33, "lengths_Å": {"C271–Si22": 2.09, "Si270–Si27": 4.07, "Si270–C271": 2.21, "Si23–Si27": 2.52}, "angles_deg": {"Si270–C271–Si22": 124, "C271–Si270–Si27": 91, "Si23–Si27–Si270": 32}, "imaginary_wavenumber_per_cm": 407, "stiff_vibrations_per_cm": [1408, 2204, 2235, 2956, 3150, 3205], "bonded_neighbours_Å": {"Si22": "C271 2.09, Si54 2.39, Si53 2.42, Si26 2.50", "Si23": "Si270 2.34, Si55 2.41, Si54 2.41, Si27 2.52", "Si27": "Si59 2.35, Si58 2.36, Si3 2.44, Si23 2.52", "Si270": "H276 1.48, H275 1.48, C271 2.21, Si23 2.34", "C271": "H273 1.08, H272 1.09, H274 1.10, Si22 2.09, Si270 2.21"}, "loewdin_charges_e": {"Si22": 0.3, "Si23": -0.01, "Si27": 0.03, "Si270": 0.6, "C271": -0.69, "mean of all atoms": 0.04}, "moments_muB": {"cell": 0.0, "Si5": 0.35, "Si6": -0.31, "Si7": -0.26, "Si8": 0.25}, "gap_eV": {"r²SCAN+rVV10": 0.34, "HSE06-D3(BJ)": 0.62}, "dipole_e_Å": 0.13}, {"state": "intermediate 1", "is": "a minimum", "energy_eV": 0.35, "lengths_Å": {"C271–Si22": 1.88, "Si270–Si27": 3.98, "Si270–C271": 4.15, "Si23–Si27": 2.49}}, {"state": "saddle 2", "is": "a saddle", "energy_eV": 0.62, "lengths_Å": {"C271–Si22": 1.88, "Si270–Si27": 2.91, "Si270–C271": 4.46, "Si23–Si27": 2.51}, "angles_deg": {"Si270–C271–Si22": 86, "C271–Si270–Si27": 93, "Si23–Si27–Si270": 49}, "imaginary_wavenumber_per_cm": 142, "stiff_vibrations_per_cm": [1439, 1441, 2148, 2191, 3017, 3104, 3110], "bonded_neighbours_Å": {"Si22": "C271 1.88, Si53 2.39, Si54 2.39, Si26 2.50", "Si23": "Si270 2.29, Si55 2.37, Si54 2.38, Si27 2.51", "Si27": "Si59 2.36, Si58 2.37, Si3 2.40, Si23 2.51, Si270 2.91", "Si270": "H276 1.49, H275 1.49, Si23 2.29, Si27 2.91", "C271": "H274 1.09, H273 1.09, H272 1.09, Si22 1.88"}, "loewdin_charges_e": {"Si22": 0.4, "Si23": 0.04, "Si27": 0.03, "Si270": 0.26, "C271": -0.72, "mean of all atoms": 0.04}, "moments_muB": {"cell": 0.0, "Si21": 0.58, "Si270": -0.49, "Si2": 0.39, "Si7": -0.39}, "gap_eV": {"r²SCAN+rVV10": 0.38, "HSE06-D3(BJ)": 0.69}, "dipole_e_Å": -0.1}, {"state": "the path's end", "is": "a minimum", "energy_eV": -0.73, "lengths_Å": {"C271–Si22": 1.88, "Si270–Si27": 2.35, "Si270–C271": 4.37, "Si23–Si27": 3.74}, "stiff_vibrations_per_cm": [1437, 1442, 2168, 2181, 3018, 3103, 3114], "bonded_neighbours_Å": {"Si22": "C271 1.88, Si53 2.38, Si54 2.40, Si26 2.51", "Si23": "Si270 2.32, Si54 2.33, Si55 2.34", "Si27": "Si270 2.35, Si3 2.36, Si59 2.36, Si58 2.37", "Si270": "H275 1.49, H276 1.49, Si23 2.32, Si27 2.35", "C271": "H274 1.09, H273 1.09, H272 1.09, Si22 1.88"}, "loewdin_charges_e": {"Si22": 0.4, "Si23": 0.0, "Si27": 0.05, "Si270": 0.28, "C271": -0.72, "mean of all atoms": 0.04}, "moments_muB": {"cell": 0.0, "Si21": 0.59, "Si23": -0.57, "Si5": 0.34, "Si6": -0.32}, "gap_eV": {"r²SCAN+rVV10": 0.4, "HSE06-D3(BJ)": 0.68}, "dipole_e_Å": -0.18}]}, "structures": {"about": "Positions in Å of the reacting groups and the atoms that hold them, with the vacuum along +z. The slab is periodic in its plane, so two bonded atoms may be printed a cell apart. The minima and saddles are r²SCAN+rVV10's.", "the path's start": "Si3 8.36 15.01 14.92; Si22 3.84 10.58 13.69; Si23 7.71 10.59 13.75; Si26 3.80 13.06 13.57; Si27 7.75 13.08 13.57; Si53 1.92 9.80 12.53; Si54 5.78 9.84 12.54; Si55 9.59 9.81 12.50; Si58 5.78 13.45 12.35; Si59 9.61 13.36 12.17; Si270 7.76 9.84 15.97; C271 6.25 10.41 16.92; H272 5.34 9.98 16.49; H273 6.31 10.10 17.96; H274 6.16 11.50 16.89; H275 7.86 8.35 15.97; H276 9.00 10.38 16.60", "saddle 1": "Si3 8.34 15.02 14.99; Si22 3.85 10.66 13.60; Si23 7.65 10.62 13.66; Si26 3.78 13.15 13.56; Si27 7.73 13.13 13.57; Si53 1.81 9.81 12.62; Si54 5.75 9.89 12.37; Si55 9.60 9.78 12.53; Si58 5.76 13.47 12.32; Si59 9.61 13.35 12.19; Si270 6.89 9.78 15.71; C271 4.72 10.05 15.40; H272 4.92 9.07 14.99; H273 4.18 10.09 16.35; H274 5.30 10.96 15.18; H275 6.96 8.32 15.96; H276 7.06 10.53 16.98", "saddle 2": "Si3 8.64 15.06 14.46; Si22 3.81 10.53 13.78; Si23 7.70 10.52 13.65; Si26 3.79 13.03 13.58; Si27 7.76 13.03 13.56; Si53 1.92 9.81 12.51; Si54 5.72 9.81 12.54; Si55 9.64 9.82 12.49; Si58 5.76 13.44 12.36; Si59 9.64 13.35 12.17; Si270 8.02 11.20 15.81; C271 3.77 9.90 15.55; H272 3.73 8.81 15.55; H273 2.89 10.28 16.07; H274 4.66 10.21 16.09; H275 8.86 10.51 16.84; H276 6.76 11.69 16.43", "the path's end": "Si3 8.35 15.36 15.04; Si22 3.81 10.47 13.76; Si23 7.66 9.74 13.76; Si26 3.79 12.98 13.60; Si27 7.73 13.49 13.75; Si53 1.91 9.80 12.50; Si54 5.71 9.72 12.49; Si55 9.61 9.70 12.47; Si58 5.77 13.46 12.42; Si59 9.55 13.38 12.26; Si270 7.73 11.60 15.15; C271 3.76 9.82 15.52; H272 3.73 8.73 15.51; H273 2.87 10.18 16.03; H274 4.64 10.14 16.08; H275 8.97 11.60 15.98; H276 6.56 11.67 16.07"}, "notes_on_the_results": {"doubts": ["In at least one state a bare dimer is flat, with opposed spins, where the clean face's are buckled. The values may include that change, whose sign depends on the method.", "The program warned of the electronic state or energy of the surface before the step (changed order).", "The program warned of the electronic state or energy of saddle 1 (unconfirmed state)."]}, "run_times": ["relaxations with the learned potential PET-MAD and D3(BJ) (276 atoms): 118 s on 8 vCPUs (AMD EPYC).", "r²SCAN+rVV10 relaxation in our DFT code, with the learned potential PET-MAD choosing the steps, 5 runs (276 atoms): 530 to 2,286 s each on 16 vCPUs (AMD EPYC).", "a run of our DFT code that needed more memory, 43 runs (276 atoms): 203 to 9,765 s each on 16 vCPUs (AMD EPYC, AMD EPYC 9755, Intel Xeon, Intel Xeon 6975P-C).", "r²SCAN+rVV10 single point in our DFT code, with a search for lower electronic states, 22 runs (276 atoms): 1,051 to 12,260 s each on 32 vCPUs (AMD EPYC, AMD EPYC 9755, Intel Xeon).", "r²SCAN+rVV10 relaxation in our DFT code, with the learned potential PET-MAD choosing the steps, 14 runs (276 atoms): 697 to 12,075 s each on 32 vCPUs (AMD EPYC, Intel Xeon).", "search for the step's paths with the learned potential PET-MAD and D3(BJ) (276 atoms): 4,590 s on 16 vCPUs (Intel Xeon).", "r²SCAN+rVV10 search for saddles and their ends in our DFT code, with the learned potential PET-MAD choosing the steps (276 atoms): 31,273 s on 32 vCPUs (Intel Xeon).", "rev-vdW-DF2 single point in our DFT code, with a search for lower electronic states (276 atoms): 714 s on 32 vCPUs (AMD EPYC).", "RPBE single point in our DFT code, with a search for lower electronic states (276 atoms): 1,656 s on 16 vCPUs (AMD EPYC).", "HSE06-D3(BJ) single point in our DFT code, with a search for lower electronic states (276 atoms): 107 s on one H100.", "rev-vdW-DF2 single points on 3 structures in our DFT code, with a search for lower electronic states (276 atoms): 1,417 s on 32 vCPUs (AMD EPYC).", "RPBE single points on 3 structures in our DFT code, with a search for lower electronic states (276 atoms): 3,475 s on 16 vCPUs (AMD EPYC).", "HSE06-D3(BJ) single points on 3 structures in our DFT code, with a search for lower electronic states (276 atoms): 297 s on one H100.", "r²SCAN+rVV10 force constants by finite differences in our DFT code, 4 runs (276 atoms): 12,016 to 26,410 s each on 32 vCPUs (AMD EPYC, Intel Xeon).", "search for the lowest product with the learned potential PET-MAD and D3(BJ) (276 atoms): 1,040 s on 16 vCPUs (AMD EPYC)."]}